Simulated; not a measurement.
{"formula": "NH6AsO4", "space_group": "I-42d", "property": "the electronic and static permittivities, Born charges and optical vibrations at Γ", "method": {"name": "the dielectric response, starting from the crystal as relaxed in B3LYP", "program": "our DFT code", "run_in": "B3LYP", "as_run": ["Our DFT code calculated the response to a field and the vibrations at Γ by perturbation theory in B3LYP, for the relaxed crystal. The force constants come from a coarser k-mesh than usual, and are corrected by the change that r²SCAN shows between the two."], "by_quantity": ["birefringence: B3LYP, of the electrons alone, at long wavelengths; in size", "refractive index: B3LYP, of the electrons alone, at long wavelengths"], "in_general": "Perturbation theory gives the electronic permittivity and, except in most magnets, the Born charges. Where it can't take the ground state's functional, another stands in. Harmonic vibrations give the ions' part. Against measurements, r²SCAN's electronic permittivity was typically 5% off (HSE06's 2%), at worst 31% high or 66% low, and the top frequency 3%. Across 120 crystals, r²SCAN's static permittivity was typically 4% off below 20, and 21% above. Our DFT code gives the electrons' response and force constants. A repeat uses VASP. Our own scripts take slopes where runs give only forces or Berry phases, impose symmetry and sum rules, find the modes, and apply Gonze and Lee's formulas.", "caveats": ["In the real crystal, the H of each of the shortest hydrogen bonds lies in one of two places at random. Here it lies midway between them."]}, "notes": ["Our DFT code calculated the response to a field and the vibrations at Γ by perturbation theory in B3LYP, for the relaxed crystal. The force constants come from a coarser k-mesh than usual, and are corrected by the change that r²SCAN shows between the two."], "caution": "Some of these results are doubtful; see the notes after them.", "structure": {"cell": {"a": 7.53, "c": 8.476}, "sites": [["N", "4a", 0, 0, 0], ["H", "8d", 0.344, 0.25, 0.125], ["H", "16e", 0.0201, 0.6111, 0.3188], ["As", "4b", 0, 0, 0.5], ["O", "16e", 0.0911, 0.663, 0.862]], "relaxed_in": "B3LYP", "starting_structure": "a calculated one from the Materials Project"}, "values": {"electronic_permittivity": 2.33, "static_permittivity": null, "refractive_index": 1.528, "birefringence": 0.076, "lowest_optical_vibration_at_Γ_in_cm⁻¹": -907, "highest_vibration_at_Γ_without_the_longitudinal_shift_in_cm⁻¹": 3254, "highest_vibration_at_Γ_with_the_longitudinal_shift_in_cm⁻¹": 3302}, "notes_on_the_results": {"notes": ["Electronic permittivity ε∞, with the ions held: 2.41 in the plane of a and b and 2.18 along c, with a mean of 2.33. Well below the gap and above the vibrations, the mean gives a refractive index of 1.528, and the birefringence is 0.076, with the lower index for a field along c.", "Born charges in e, as means over directions: N −0.71, H1 +1.10 (principal values +0.19, +0.19 and +2.93), H2 +0.52 (principal values +0.22, +0.26 and +1.07), As +3.14, O −1.68 (principal values −2.63, −1.53 and −0.87).", "The static permittivity is too unsure to count as a result. A vibration at Γ is imaginary, at 907i cm⁻¹, so in B3LYP the crystal would distort, unless zero-point motion or heat holds it. The ions' response holds only at a minimum. Moving the atoms along the vibration at 907i cm⁻¹ would lower the space group to Fdd2. From the electrons and the real vibrations alone, the static permittivity would be 6.45 in the plane of a and b and 4.97 along c, with a mean of 5.96.", "Optical vibrations at Γ, without the longitudinal shift, run from 907i to 3254 cm⁻¹, and number 69. Other imaginary ones lie at 905i cm⁻¹. The lowest one's kinetic energy is 82% H and 11% O, and the highest one's 91% H. With the field that a long polar wave brings, the highest frequency in any direction is 3302 cm⁻¹.", "By site, the lowest vibration's kinetic energy is 82% H1 and 11% O."], "on_the_method": {"caveats": ["The static permittivity is too unsure to count as a result. A vibration at Γ is imaginary, at 907i cm⁻¹, so in B3LYP the crystal would distort, unless zero-point motion or heat holds it.", "Other imaginary ones lie at 905i cm⁻¹."]}}, "run_times": {"this_calculation": ["Our DFT code, B3LYP DFPT Γ-point phonons with their ground state (24 atoms, 16 k-points): 7.3 min on 16 vCPUs (AMD EPYC).", "Our DFT code, r²SCAN DFPT Γ-point phonons with their ground state, 2 runs (24 atoms): 41 s (16 k-points) and 1.7 min (45 k-points) on 16 vCPUs (AMD EPYC).", "Our DFT code, B3LYP single point (24 atoms, 16 k-points): 13 s on 16 vCPUs (AMD EPYC).", "Our DFT code, B3LYP DFPT permittivity and Born charges with their ground state (24 atoms, 16 k-points): 99 s on 16 vCPUs (AMD EPYC).", "Together these used 3.1 vCPU-hours."]}}